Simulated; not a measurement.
{"formula": "SmCr4Al8", "space_group": "I4/mmm", "property": "orbital make-up of the electronic states", "method": {"name": "r²SCAN, with Löwdin's projections of the states", "program": "our DFT code", "known_error": "In our tests on 61 crystals, our DFT code and VASP agreed within 0.05 eV on a centre and 1 point on a share nine times in ten, but another choice of orbitals often changes a share by 10 to 60% of itself, and typically moves a centre by 0.1 eV, or by 0.3 for an early metal's d and 0.7 for a metal's p."}, "notes": ["Our DFT code projects the states on free atoms' orbitals, made orthogonal by Löwdin's method, and our own script averages over energy, so counts and shares are approximate.", "A shell's centre is the mean energy of the middle 80% of its filled states, over all its element's atoms, and its marks are the means around their 10% and 90% points. Its count includes its share of the bonds, so a formally empty shell has one too.", "Energies are from the Fermi level, and states are counted down to −17 eV. A shell may have gaps between its marks, so its centre is a mean and needn't be a level. Weight in a distant band can pull a mark far out, and the centre too.", "Densities of states are of both spins, and are converged to about 5%, except beside narrow peaks and in dips. Those at the Fermi level are averaged over about 0.1 eV, so beside a steep edge they take in its tail.", "The rest of the states lies in shells that aren't named, such as most elements' outer s, or in no orbital, as between the atoms. Most metals' empty p shells aren't projected on, so their neighbours' counts and shares take in part of that weight.", "The d shell of Sm is wide enough to take in part of the neighbours' states, so its weight in the filled states and at the Fermi level can be too high.", "The remaining notes are on the crystal's structure and ground state.", "Sm is calculated as trivalent, with its 4f electrons held in the core, so their moment and levels are left out. Its PAW file is pslibrary's, regenerated with an added f projector that was set by agreement with VASP.", "r²SCAN can give a metal moments that are too large, or that the real one lacks, and can choose the wrong order."], "structure": {"cell": {"a": 9.058, "c": 5.201}, "sites": [["Sm", "2a", 0, 0, 0], ["Cr", "8f", 0.25, 0.25, 0.25], ["Al", "8i", 0.3497, 0, 0], ["Al", "8j", 0.2734, 0.5, 0]], "relaxed_in": "r²SCAN", "starting_structure": "a calculated one from the Materials Project"}, "values": {"filled_shells": {"Sm 5d": {"electrons_per_atom": 2.4, "centre_eV": -2.46, "lower_mark_eV": -5.9, "upper_mark_eV": -0.6}, "Cr 3d": {"electrons_per_atom": 5.1, "centre_eV": -2.44, "lower_mark_eV": -4.3, "upper_mark_eV": -1.1}, "Al 3p": {"electrons_per_atom": 2.2, "centre_eV": -3.6, "lower_mark_eV": -7.6, "upper_mark_eV": -1.0}}, "states_at_the_fermi_level_per_eV_per_atom": 0.27, "mean_states_per_eV_per_atom_in_ranges_from_the_fermi_level": {"−1.5 to 0 eV": 0.41, "−0.3 to 0 eV": 0.25, "0 to 0.3 eV": 0.3, "0 to 1.5 eV": 0.65}, "shares_at_the_fermi_level_percent": {"Cr 3d": 44, "Al 3p": 31, "Sm 5d": 12, "the rest": 13}, "states_at_the_fermi_level_per_eV_per_atom_of_its_element": {"Sm 5d": 0.41, "Cr 3d": 0.39, "Al 3p": 0.14}}, "ground_state": {"method": "r²SCAN", "program": "our DFT code", "energy_above_hull_meV_per_atom": 0, "magnetic_order_without_4f_moments": "antiferromagnetic"}, "notes_on_the_results": {"notes": ["Within 1.5 eV of the Fermi level the density of states, per eV and atom and averaged over about 0.1 eV, is highest (1.04) at the upper end of that range. Within 1.5 eV of the Fermi level it is lowest (0.23) at −0.20 eV."]}, "run_times": {"this_property": ["Our DFT code, r²SCAN single point with density of states (26 atoms, 112 k-points, 832-point k-mesh for the density of states, spin-polarised): 63 s on 16 vCPUs (AMD EPYC)."]}}